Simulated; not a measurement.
{"formula": "YBO3", "space_group": "Cmcm", "property": "Seebeck coefficient against doping and temperature", "of": {"carriers": "holes"}, "method": {"name": "Boltzmann equation at a constant relaxation time, on r²SCAN's bands with spin–orbit coupling", "program": "The DFT code and BoltzTraP2 26.3.1", "known_error": "In our only tests with gaps over 1 eV in r²SCAN, on three oxides and TiCoSb, whose gaps reach 2.2 eV, it fell short of all 14 measured coefficients, typically by a third. Our checks add no k-points between the lines that a note describes, so a value can occasionally be off by several times what they show, above all where many bands cross near an edge, as in a supercell."}, "notes": ["Each mass is that of one parabolic band with as many holes and the same conductivity or Seebeck coefficient.", "While one sign of carrier conducts, the coefficient depends on how the relaxation time changes with energy, and not on its length. The second set of values has scattering in proportion to the density of states, which in doped crystals missed measurements by more, nearly always falling short, and sometimes had the wrong sign.", "Doping only moves the Fermi level in the static crystal's bands, which is crude at 10²¹ per cm³. Phonon drag and polarons are left out, and whether the crystal can be so doped or so heated isn't calculated.", "The remaining notes are on the crystal's structure and ground state.", "The gap in r²SCAN is typically 20 to 30% too narrow, by our tests."], "caution": "Some of these results are doubtful; see the notes after them.", "structure": {"cell": {"a": 11.34, "b": 6.538, "c": 8.821}, "sites": [["Y", "4a", 0, 0, 0], ["Y", "8e", 0.3296, 0, 0], ["B", "4c", 0, 0.4241, 0.25], ["B", "8g", 0.1204, 0.7862, 0.25], ["O", "4c", 0, 0.8818, 0.25], ["O", "8f", 0, 0.3156, 0.1066], ["O", "8g", 0.1085, 0.5568, 0.25], ["O", "16h", 0.1751, 0.1587, 0.6084]], "relaxed_in": "r²SCAN", "starting_structure": "a calculated one from the Materials Project"}, "values": {"net_doping_per_cm3": [1e+18, 1e+19, 1e+20, 1e+21], "seebeck_coefficient_microvolt_per_K": {"300 K": [715, 517, 319, 127], "600 K": [776, 578, 380, 182], "900 K": [808, 609, 411, 212]}, "seebeck_coefficient_with_scattering_by_density_of_states_microvolt_per_K": {"300 K": [685, 487, 293, 117], "600 K": [753, 554, 356, 159], "900 K": [783, 585, 386, 187]}, "seebeck_coefficient_by_axis_microvolt_per_K": {"a": {"300 K": [721, 522, 322, 124], "600 K": [781, 582, 384, 187], "900 K": [811, 613, 414, 215]}, "b": {"300 K": [632, 434, 237, 57], "600 K": [726, 527, 331, null], "900 K": [null, null, null, null]}, "c": {"300 K": [720, 522, 324, 130], "600 K": [778, 579, 381, 183], "900 K": [807, 608, 410, 211]}}, "conductivity_over_relaxation_time_1e18_per_ohm_m_s": {"300 K": [0.011, 0.12, 1.1, 11], "600 K": [0.01, 0.1, 1.0, 9.6], "900 K": [0.0085, 0.085, 0.85, 8.0]}, "conductivity_over_relaxation_time_by_axis_1e18_per_ohm_m_s": {"a": {"300 K": [0.003, 0.03, 0.3, 2.8], "600 K": [0.0027, 0.027, 0.27, 2.6], "900 K": [0.0023, 0.023, 0.23, 2.2]}, "b": {"300 K": [0.002, 0.02, 0.18, 0.94], "600 K": [0.001, 0.01, 0.096, 0.73], "900 K": [null, null, null, null]}, "c": {"300 K": [0.03, 0.3, 2.9, 29], "600 K": [0.027, 0.27, 2.6, 25], "900 K": [0.023, 0.23, 2.2, 21]}}, "fermi_level_below_the_valence_band_top_eV": {"300 K": [-0.15, -0.09, -0.03, 0.05], "600 K": [-0.35, -0.24, -0.11, 0.02], "900 K": [-0.58, -0.4, -0.22, -0.03]}, "conductivity_mass_in_electron_masses": {"300 K": [2.5, 2.5, 2.5, 2.6], "600 K": [2.8, 2.8, 2.8, 2.9], "900 K": [3.3, 3.3, 3.3, 3.5]}, "seebeck_mass_in_electron_masses": {"300 K": [5.6, 5.6, 5.5, 4.9], "600 K": [4.5, 4.5, 4.4, 4.1], "900 K": [3.8, 3.8, 3.8, 3.6]}, "highest_power_factor_over_relaxation_time_1e10_W_per_m_K2_s": {"300 K": 19, "600 K": 32, "900 K": 36}, "doping_at_that_power_factor_per_cm3": {"300 K": 6e+20, "600 K": 1e+21, "900 K": 1e+21}, "seebeck_coefficient_at_that_power_factor_microvolt_per_K": {"300 K": 171, "600 K": 182, "900 K": 212}, "gap_of_these_bands_eV": 5.88}, "ground_state": {"method": "r²SCAN", "program": "dft", "energy_above_hull_meV_per_atom": 0, "magnetic_order": "none"}, "notes_on_the_results": {"notes": ["The bands have a gap of 5.88 eV, against a gap of 5.88 eV without spin–orbit coupling.", "Within 0.3 eV of their top, the valence bands have maxima at Γ (one valley) and at a point near k = (0, 0.31, 0) (2 valleys, 0.10 eV lower). Here k is in the reciprocal axes of the conventional cell. Valleys with a barrier of under 15 meV between them count as one. Where two bands cross, the interpolation can make the crossing look like a valley.", "The sums count the calculated bands' states within 1.2 eV of the band edges, with BoltzTraP2's limit on the Fermi function's argument (fd._FD_XMAX) set to 60. For the second set, our script finds the mean squared velocity at each energy in bins of 0.005 meV, on up to eight randomly shifted k-meshes.", "BoltzTraP2 interpolated the bands from 387 k-points that symmetry leaves distinct, and misses further points near the edges by about 1 meV. The crystal's lattice planes lie up to 8.8 Å apart, so each k-point near a band edge was put on a line of 16 across the zone, at right angles to those planes. As a check, the sums were repeated with lines of half as many, and with a Fourier series that is smoother from one line to the next, each time with other random shifts. That changes the given tables of Seebeck coefficients and conductivities by 5% or less, with a coefficient's size taken as at least 86 μV/K and at most 500. Any that it changes by over 5%, or doesn't give, is null, as is an axis's coefficient wherever its conductivity is. So is any mass or power factor that rests on one, or itself changes by over 10%, or whose best doping isn't settled.", "The values without an axis are for grains of all orientations side by side. It can conduct under 5% as well along b as it does at best, so the coefficient there is of little use.", "The highest power factor is sought among the dopings of 10¹⁷ to 10²¹ per cm³ that give the coefficient the carriers' own sign, and leave the Fermi level within 0.5 eV of the gap. At 600 and 900 K it is still rising at one of those limits."]}, "run_times": {"this_property": ["r²SCAN+SOC single point with band energies, 4 runs (30 atoms, 36 k-points): from 20 s (bands at 34 k-points) to 3.9 min (bands at 114 k-points) on 16 vCPUs, summing to 7.3 min.", "BoltzTraP2, band interpolation and Boltzmann transport, 3 runs (30 atoms, 28 bands): from 36 s (197 irreducible k-points) to 46 s (387 irreducible k-points) on 4 vCPUs (AMD EPYC), summing to 2.1 min.", "BoltzTraP2, band interpolation and search for valleys (30 atoms, 28 bands, 164 irreducible k-points): 2 s on 4 vCPUs (Intel Xeon).", "Together these used 2.1 vCPU-hours."]}}